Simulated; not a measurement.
{"formula": "CsAgFeCl6", "space_group": "C2", "property": "effective masses", "method": {"name": "r²SCAN+U+rVV10 without spin–orbit coupling or phonons, as the bare bands' conductivity masses, averaged over each edge's carriers at 300 K", "program": "The DFT code and BoltzTraP2 26.3.1"}, "notes": ["A carrier's mass is the harmonic mean over directions.", "The distance to the next band is the least at one k-point, among the states within 0.1 eV of the edge.", "The masses are averaged over magnetic domains.", "The moments are held in their order, which a real crystal may have lost at 300 K. Another order, even of nearly the same energy, can halve or double a heavy mass.", "Values are capped at 50 mₑ. A heavier mass is only rough, and the interpolation's noise can make it far too light.", "These masses can depend strongly on the U, and with the same U two codes differed by a quarter in one of our tests. Real carriers in such a crystal may hop as small polarons, which are left out.", "The remaining notes are on the crystal's structure and ground state.", "r²SCAN+U+rVV10 can choose the wrong magnetic order, or give one to a crystal that really has none."], "caution": "Some of these results are doubtful; see the notes after them.", "values": {"electron_mass_mₑ": 19, "electron_masses_by_direction_mₑ": {"along b": 9.9, "along a": 24, "normal to the ab plane": "over 50"}, "electron_density_of_states_mass_mₑ": 11, "effective_density_of_conduction_states_at_300_K_per_cm3": 8.6e+20, "distance_to_the_next_conduction_band_of_its_spin_eV": 1.08, "hole_mass_mₑ": 28, "hole_masses_by_direction_mₑ": {"along b": 17, "at 4° from a": 35, "at 4° from the normal to the ab plane": "over 50"}, "hole_density_of_states_mass_mₑ": 11, "effective_density_of_valence_states_at_300_K_per_cm3": 9.3e+20, "distance_to_the_next_valence_band_of_its_spin_eV": 0.26}, "structure": {"cell": {"a": 6.796, "b": 10.778, "c": 7.639, "beta": 93.61}, "sites": [["Cs", "2a", 0, 0, 0], ["Ag", "2b", 0, 0.3072, 0.5], ["Fe", "2b", 0, 0.6513, 0.5], ["Cl", "4c", 0.121, 0.4788, 0.6887], ["Cl", "4c", 0.1518, 0.7848, 0.7018], ["Cl", "4c", 0.2012, 0.1473, 0.661]], "relaxed_in": "r²SCAN+U+rVV10 (U = 2.5 eV on Fe)", "starting_structure": "a calculated one from the Alexandria database"}, "ground_state": {"method": "r²SCAN+U+rVV10", "program": "dft", "energy_above_hull_meV_per_atom": 79, "magnetic_order": "antiferromagnetic", "kind_of_order_is_decided_in_this_method": false}, "notes_on_the_results": {"notes": ["Electrons: 9.89 mₑ along b, 24.1 along a and 69 normal to the ab plane, with a harmonic mean of 19.1. Their density-of-states mass, with all bands and valleys, is 10.5 mₑ. At the edge's own wavevector, the next band of its spin lies 1.19 eV higher. Among the states within 0.1 eV of the edge, that vertical distance falls to about 1.08 eV.", "Holes: 17.4 mₑ along b, 35.1 at 4° from a and 52 at 4° from the normal to the ab plane, with a harmonic mean of 28.5. Their density-of-states mass, with all bands and valleys, is 11.1 mₑ. At the edge's own wavevector, the next band of its spin lies 0.31 eV lower. Among the states within 0.1 eV of the edge, that vertical distance falls to about 0.26 eV.", "The gap of these bands, 0.62 eV, is well under HSE06's, 1.56, but HSE06 can overstate the gaps of such compounds, so either may be the nearer.", "The magnetic cell is twice as large as the crystal's primitive cell. That folds the bands, so the next band can be the same one, brought from another wavevector.", "The remaining notes are on the crystal's structure and ground state.", "The magnetic order is undecided, since the lowest states are too close to rank with confidence.", "The gap depends on the order: in r²SCAN+U+rVV10 and on the same k-points, another state, with a net moment of 6.0 μB per formula unit, has a gap that is 0.09 eV narrower.", "In its magnetic order, a distortion strains the crystal by up to 0.3% and shifts atoms by up to 0.02 Å, which is averaged out in the structure that is given.", "The crystal has moments on Ag, which has no U, and in our tests on such compounds the gap in r²SCAN+U+rVV10 was typically a third of HSE06's."], "on_the_method": {"known_error": "We have no test on magnets or on bands as narrow as its electrons' and holes', whose masses depend strongly on the functional and the U, and whose real carriers often hop as small polarons."}}, "run_times": {"this_property": ["r²SCAN+U+rVV10 single point with band energies, 4 runs (18 atoms, 96 k-points, spin-polarised): from 2.0 min (bands at 133 k-points) to 6.1 min (bands at 320 k-points) on 16 vCPUs (Intel Xeon), summing to 16 min.", "BoltzTraP2, band interpolation and Boltzmann transport (18 atoms, 8 bands, 143 irreducible k-points): 4 s on 4 vCPUs (Intel Xeon).", "Together these used 4.3 vCPU-hours."]}}